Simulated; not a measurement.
{"formula": "LaFeGe2", "space_group": "P-1", "property": "electric field gradients and quadrupole couplings", "method": {"name": "r²SCAN", "program": "dft", "known_error": "In our tests on 74 crystals, none a known magnet or with a U, 83 quadrupole couplings lay typically 10% from the measured ones, but small ones can be far off, and in four salts with nearly degenerate d orbitals Fe's Mössbauer splittings were mostly 1.6 to 3 times too large."}, "notes": ["The gradients are for atoms at rest. Vzz is the tensor's principal value of largest size. A coupling is the size of eQVzz/h, for the isotope's tabulated quadrupole moment Q (Stone, IAEA, INDC(NDS)-0833, 2021). A site's number counts its element's sites in the structure's order.", "The gradients are those of the magnetic state, whose order, uneven filling of the orbitals or slight distortion can give a site a gradient or an asymmetry that the structure's symmetry forbids. Where it makes a site's atoms differ, the largest is given. An NQR line leaves out the hyperfine field of that order, which would split it.", "The remaining notes are on the crystal's structure and ground state.", "r²SCAN puts the magnetic metals Cr, Fe and Co too low in energy beside many of their compounds, so one that has been made can seem unstable, most of all where that element is among its competing phases.", "A non-collinear magnetic order, of which none was calculated, may be lower.", "r²SCAN can give a metal moments that are too large, or that the real one lacks, and can choose the wrong order."], "caution": "Some of these results are doubtful; see the notes after them.", "values": {"sites": {"La": {"Vzz_1e21_V_per_m2": -1.81, "asymmetry": 0.7, "Vzz_axis": "at 61° to its shortest bond (to Fe)", "isotope": "139La", "quadrupole_coupling_size_MHz": 9.01, "highest_NQR_line_MHz": 1.83}, "Fe": {"Vzz_1e21_V_per_m2": 3.76, "asymmetry": 0.46}, "Ge1": {"Vzz_1e21_V_per_m2": 10.5, "asymmetry": 0.63, "isotope": "73Ge", "quadrupole_coupling_size_MHz": 49.7, "highest_NQR_line_MHz": 8.01}, "Ge2": {"Vzz_1e21_V_per_m2": -6.04, "asymmetry": 0.27, "isotope": "73Ge", "quadrupole_coupling_size_MHz": 28.6, "highest_NQR_line_MHz": 4.75}}}, "structure": {"cell": {"a": 4.326, "b": 4.471, "c": 8.642, "alpha": 104.27, "beta": 90.05, "gamma": 90.25}, "sites": [["La", "2i", 0.2481, 0.1146, 0.2102], ["Fe", "2i", 0.2233, 0.3611, 0.6244], ["Ge", "2i", 0.2462, 0.4507, 0.909], ["Ge", "2i", 0.2699, 0.7862, 0.5003]], "relaxed_in": "r²SCAN", "starting_structure": "a calculated one from the Alexandria database"}, "ground_state": {"method": "r²SCAN", "program": "dft", "energy_above_hull_meV_per_atom": 45, "magnetic_order": "antiferromagnetic"}, "notes_on_the_results": {"notes": ["At Fe, Ge1 and Ge2, a coarser mesh of k-points may change the gradient by up to a quarter, or by 0.04 × 10²¹ V/m² where it is small.", "The remaining notes are on the crystal's structure and ground state.", "The crystal's relaxation began in space group P2_1/m with 8 atoms in the primitive cell, and didn't keep that symmetry."]}, "run_times": {"this_property": ["r²SCAN single point with electric field gradients, 2 runs (16 atoms, spin-polarised): 78 s (280 k-points) and 2.2 min (600 k-points) on 16 vCPUs (AMD EPYC)."]}}